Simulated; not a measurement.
{"material": "amorphous Si₇₁Al₂₃Y₆ oxide", "family": "silicate glasses and oxynitrides", "design": {"base": "Si", "second": "Al", "second_percent": 23, "third": "Y", "third_percent": 6, "fourth": null, "fourth_percent": 0, "nitrogen": 0}, "nominal_atomic_percent": {"Al": 8.06, "O": 64.97, "Si": 24.87, "Y": 2.1}, "method": "One cell of this glass, which learned potentials quenched from the melt and DFT then relaxed. One cell's values scatter about the glass's. Springs kept the hot anions from pairing. So fast a quench leaves more disorder than a real glass has, and the composition may really crystallise or unmix. VASP then calculated the cells in r²SCAN+rVV10 at one k-point, without spin. A cell counts as relaxed if no force is over 0.15 eV/Å. A learned potential proposes how the ions follow a strain or a field, and directions in which it slides are pinned. That can leave one cell's modulus a fifth too high. The moduli are Voigt's averages, an upper bound. Neighbours are counted within 1.32 times the cation's usual distance to its three nearest anions, and their means are over the cations. The mean bond length averages each kind of bond's median. The formation energy is from the elements' crystals and molecules, whose runs had their own cutoff and k-meshes, with no correction. The electrons' responses are plain r²SCAN's. The spectrum is of independent electrons on a finer mesh, with the empty bands raised by HSE06's shift. Tauc's line is fitted where α is 30,000 to 200,000 per cm, and no gap is given where it ends well below the cells' lowest transitions. The index is at 633 nm, from ε∞ in a finite field, with that spectrum's dispersion.", "check_against_measurements": {"summary": "Against measurements on dense films and bulk glasses of oxides and oxynitrides, this method's mean error, and its root-mean-square error in a change, were: density 1% low and 5% (45 cases); Young's modulus 18% low and 21% (29 cases); index 1% high and 3% (34 cases); dielectric constant κ 3% low and 37% (76 cases); Tauc gap 13% low and 23% (31 cases, and 1 with no value). Over amorphous materials of all sorts, they were 1% high and 2% for 50 bond lengths, and 1% high and 13% for 53 coordination numbers. No formation energy or thermal conductivity was compared.", "properties": {"density": {"bar": "met", "least_change_taken_as_resolved": "12%"}, "Young's modulus": {"bar": "missed, with an error in a change of 21% (23% among films), against a bar of 11% and 64% for predicting no change", "least_change_taken_as_resolved": "26%"}, "refractive index": {"bar": "missed, with an error in a change of 4.1% among films, against a bar of 3.5% and 19% for predicting no change", "least_change_taken_as_resolved": "7%"}, "dielectric constant κ": {"bar": "missed, with an error in a change of 37% (45% among films), against a bar of 15% and 90% for predicting no change", "least_change_taken_as_resolved": "57%"}, "Tauc gap": {"bar": "missed, with an error in a change of 23%, against a bar of 9% and 39% for predicting no change", "least_change_taken_as_resolved": "26%"}, "mean bond length": {"bar": "missed, with an error in a change of 2.7% among films, against a bar of 2% and 22% for predicting no change", "least_change_taken_as_resolved": "4%"}, "mean coordination number": {"bar": "missed, with an error in a change of 13% (15% among films), against a bar of 10% and 69% for predicting no change", "least_change_taken_as_resolved": "17%"}}}, "atoms_in_the_cell": {"Al": 8, "O": 63, "Si": 24, "Y": 2}, "density_g_per_cm3": 2.512, "youngs_modulus_gpa": 66.925, "mean_coordination": 4.147, "mean_bond_length_angstrom": 1.708, "formation_energy_ev_per_atom": -3.021, "bulk_modulus_gpa": 41.471, "shear_modulus_gpa": 27.183, "failures": [], "structure_from_the_learned_potential": {"cubic_cell_side_angstrom": 11.202, "positions_angstrom": {"Al": [[7.62, 6.781, 10.247], [1.847, 8.001, 4.807], [5.522, 7.353, 3.037], [1.432, 2.027, 4.054], [3.33, 9.188, 1.336], [5.321, 3.592, 9.369], [3.015, 1.939, 9.403], [2.637, 3.751, 0.029]], "O": [[0.525, 5.48, 9.032], [4.621, 3.78, 0.004], [1.925, 4.938, 6.088], [9.796, 0.5, 3.225], [4.575, 9.618, 5.568], [8.992, 1.815, 8.143], [5.786, 2.185, 4.667], [5.251, 7.69, 7.327], [10.915, 5.568, 4.599], [6.074, 1.625, 0.555], [1.827, 0.792, 8.926], [2.746, 10.799, 1.638], [8.121, 5.476, 0.405], [8.148, 0.059, 1.22], [2.285, 4.951, 1.385], [1.234, 3.782, 3.771], [7.204, 0.238, 3.604], [8.7, 9.358, 2.921], [7.08, 3.517, 9.278], [2.685, 3.73, 9.438], [9.373, 10.776, 5.654], [9.755, 7.051, 2.157], [8.554, 1.961, 5.013], [3.81, 9.266, 10.854], [3.044, 1.991, 4.641], [7.398, 8.879, 6.171], [2.78, 1.899, 0.115], [1.229, 1.739, 2.267], [1.484, 9.469, 9.553], [0.765, 0.211, 0.088], [0.174, 8.054, 5.128], [0.103, 1.498, 5.041], [8.861, 7.282, 4.5], [9.852, 6.581, 6.755], [4.622, 2.111, 8.856], [2.772, 7.786, 6.316], [8.456, 2.638, 0.529], [4.414, 6.167, 2.447], [10.503, 11.092, 9.23], [2.443, 7.68, 1.533], [4.493, 0.15, 3.656], [2.074, 6.347, 3.785], [5.654, 7.333, 4.763], [3.686, 9.626, 8.114], [9.257, 4.219, 2.361], [8.337, 6.236, 8.837], [9.715, 3.824, 9.655], [8.375, 10.356, 8.036], [0.74, 3.563, 11.032], [7.926, 0.615, 10.06], [8.703, 4.199, 7.26], [4.404, 2.53, 2.43], [7.128, 7.32, 2.429], [3.394, 7.339, 9.131], [5.985, 7.231, 9.975], [4.802, 5.24, 8.588], [4.633, 8.952, 2.74], [2.501, 9.408, 4.057], [6.562, 3.898, 1.818], [7.232, 6.195, 6.506], [6.885, 0.278, 6.173], [8.863, 7.74, 10.995], [10.695, 5.615, 0.246]], "Si": [[1.904, 0.825, 1.069], [3.042, 9.003, 9.495], [11.031, 4.601, 10.138], [8.551, 3.315, 8.616], [7.086, 1.246, 4.885], [8.016, 10.354, 6.478], [4.417, 1.75, 3.878], [5.386, 2.948, 1.216], [2.845, 6.275, 2.187], [3.961, 8.761, 6.783], [6.524, 7.539, 6.057], [0.835, 11.005, 9.713], [1.261, 5.102, 4.678], [4.963, 6.821, 8.849], [10.258, 6.921, 5.238], [8.55, 7.775, 2.994], [8.469, 10.92, 2.735], [9.001, 0.373, 8.89], [9.835, 0.926, 4.808], [7.631, 1.248, 0.282], [9.45, 6.555, 0.675], [8.57, 5.799, 7.345], [4.041, 9.878, 4.023], [8.088, 4.028, 1.315]], "Y": [[0.081, 3.87, 1.9], [2.362, 5.406, 8.082]]}}, "structure_relaxed_by_dft": {"cubic_cell_side_angstrom": 11.113, "positions_angstrom": {"Al": [[7.576, 6.778, 10.204], [1.753, 7.95, 4.681], [5.471, 7.261, 2.995], [1.384, 2.016, 4.049], [3.336, 9.068, 1.275], [5.32, 3.506, 9.248], [3.049, 1.832, 9.323], [2.605, 3.677, 0.004]], "O": [[0.514, 5.374, 8.886], [4.615, 3.743, 11.075], [1.99, 4.797, 5.928], [9.747, 0.531, 3.295], [4.527, 9.491, 5.482], [8.969, 1.779, 7.897], [5.719, 2.254, 4.65], [5.148, 7.578, 7.232], [10.783, 5.546, 4.754], [6.17, 1.704, 0.599], [1.87, 0.682, 8.848], [2.754, 10.661, 1.594], [8.067, 5.521, 0.455], [8.234, 0.09, 1.206], [2.255, 4.847, 1.34], [1.045, 3.733, 3.671], [7.137, 0.367, 3.521], [8.571, 9.321, 3.005], [7.065, 3.459, 9.096], [2.681, 3.614, 9.321], [9.262, 10.703, 5.713], [9.739, 7.117, 2.134], [8.477, 1.99, 5.036], [3.83, 9.159, 10.714], [2.996, 2.059, 4.617], [7.297, 8.804, 6.16], [2.767, 1.835, 0.115], [1.202, 1.639, 2.273], [1.437, 9.291, 9.514], [0.722, 0.176, 0.076], [0.081, 8.091, 4.981], [0.12, 1.491, 5.122], [8.703, 7.173, 4.468], [9.724, 6.758, 6.785], [4.658, 1.992, 8.795], [2.676, 7.675, 6.186], [8.548, 2.738, 0.786], [4.344, 6.085, 2.433], [10.447, 10.95, 9.05], [2.412, 7.588, 1.447], [4.444, 0.185, 3.645], [1.949, 6.288, 3.682], [5.644, 7.195, 4.707], [3.587, 9.499, 8.003], [9.168, 4.419, 2.524], [8.356, 6.086, 8.892], [9.654, 3.664, 9.583], [8.163, 10.315, 8.065], [0.732, 3.473, 10.912], [8.087, 0.879, 10.02], [8.803, 4.222, 7.16], [4.359, 2.531, 2.391], [7.066, 7.276, 2.344], [3.341, 7.203, 9.041], [5.947, 7.17, 9.847], [4.781, 5.132, 8.486], [4.6, 8.866, 2.694], [2.442, 9.361, 3.981], [6.481, 3.976, 1.869], [7.159, 6.141, 6.598], [6.757, 0.282, 6.1], [8.847, 7.754, 10.884], [10.607, 5.531, 0.221]], "Si": [[1.885, 0.763, 1.054], [3.0, 8.86, 9.398], [10.94, 4.518, 10.018], [8.539, 3.265, 8.452], [7.005, 1.298, 4.858], [7.873, 10.281, 6.487], [4.364, 1.788, 3.857], [5.367, 2.982, 1.216], [2.778, 6.181, 2.127], [3.868, 8.639, 6.674], [6.462, 7.441, 6.022], [0.834, 10.843, 9.619], [1.184, 5.038, 4.602], [4.917, 6.712, 8.746], [10.118, 6.945, 5.236], [8.468, 7.731, 2.969], [8.427, 10.879, 2.749], [8.971, 0.41, 8.775], [9.754, 0.941, 4.891], [7.736, 1.36, 0.366], [9.45, 6.577, 0.661], [8.557, 5.803, 7.36], [3.986, 9.81, 3.953], [8.021, 4.167, 1.466]], "Y": [[11.005, 3.599, 1.813], [2.358, 5.254, 7.932]]}}, "run_times": ["melt and quench on the learned potential PET-MAD-S 1.6 (with VASP's single points, to correct its pressure), 6 runs (97 to 100 atoms): 3,152 to 6,128 s each on 4 vCPUs (AMD EPYC, Intel Xeon).", "r²SCAN+rVV10 relaxation in VASP, 6 runs (97 to 100 atoms): 342 to 1,013 s each on 16 vCPUs (AMD EPYC, Intel Xeon).", "r²SCAN response to a field in VASP, 4 runs (100 atoms): 1,465 to 2,550 s each on 16 vCPUs (AMD EPYC).", "r²SCAN+rVV10 force constants in VASP, 4 runs (100 atoms): 510 to 709 s each on 16 vCPUs (AMD EPYC, Intel Xeon).", "r²SCAN+rVV10 elastic constants in VASP, 6 runs (97 to 100 atoms): 761 to 1,887 s each on 16 vCPUs (AMD EPYC, Intel Xeon).", "HSE06 levels in VASP, 4 runs (100 atoms): 156 to 338 s each on 16 vCPUs (AMD EPYC).", "r²SCAN optical spectrum in VASP, 4 runs (100 atoms): 580 to 1,142 s each on 16 vCPUs (AMD EPYC).", "r²SCAN response to a field in VASP (again, by damped steps, as the Born charges had missed their sum rule) (100 atoms): 2,152 s on 16 vCPUs (AMD EPYC)."]}